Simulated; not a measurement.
{"formula": "BaSr2O3", "space_group": "Immm", "property": "point defect", "of": {"defect": "K on Ba's site"}, "method": {"name": "r²SCAN supercell at one k-point, searched from several starting structures in PBEsol, relaxed in VASP, given its energies by single points in our DFT code, corrected for its size, and set against HSE06's band edges", "program": "VASP 6.6.1 for the supercells' structures, with our DFT code for their energies, our DFT code for the band edges and the permittivity, and pydefect 0.10.1 for the correction", "known_error": "Twenty-four acceptors' levels were 0.26 eV from measured ones on average, and mostly too deep, and localised holes were up to 0.8 eV too deep; formation energies were 0.5 eV off for Schottky and Frenkel pairs, nearly all in halides, and a like calculation of neutral oxygen vacancies was 0.8 eV off. All those tests but the oxygen vacancies' had VASP's energies for the supercells, and not our DFT code's. The cells weren't relaxed again in our DFT code, which would usually change the energies only slightly. A capture's relaxation and emission peak are more sensitive to that."}, "notes": ["Charges from +1 to −1 were calculated, in a supercell of 54 atoms whose images lie 11.2 Å apart. There, at one mean-value k-point, away from Γ, VASP relaxed ten defect structures with PBEsol, and then, with r²SCAN, the best at each charge that the defect held. A relaxation stops, often at its first step in the second functional, once it is predicted to gain under 4 meV more in the first or 8 meV in the second, and that gain is counted. One that runs out of steps may have up to 50 meV left. The size correction (after Kumagai and Oba) uses a static permittivity of 24 to 33 by axis.", "The remaining notes are on the crystal's structure and ground state.", "The gap in r²SCAN is typically 20 to 30% too narrow, by our tests."], "caution": "Some of these results are doubtful; see the notes after them.", "structure": {"cell": {"a": 3.726, "b": 5.301, "c": 11.267}, "sites": [["Ba", "2a", 0, 0, 0], ["Sr", "4i", 0, 0, 0.3316], ["O", "2d", 0.5, 0, 0.5], ["O", "4j", 0.5, 0, 0.1783]], "relaxed_in": "r²SCAN", "starting_structure": "a calculated one from the Alexandria database"}, "values": {"host_band_gap_eV": 3.92, "stable_charges": null, "transition_levels": [{"charges": "0/-1", "above_valence_band_eV": null, "below_conduction_band_eV": null}], "formation_energy_with_fermi_level_at_valence_band_top_eV": {"0": 0.55, "-1": 1.21}, "formation_energy_with_fermi_level_in_mid_gap_eV": -0.75, "growth_for_these_energies": {"favours_the_defect": "most", "chemical_potentials_from_elements_at_0_K_eV": {"K": -1.14, "Ba": -4.3}, "in_equilibrium_with": ["the phases into which the crystal would decompose, in its place", "solid BaO from the Materials Project", "solid K₂O₂ from the Materials Project"]}, "unpaired_electrons": {"0": 1, "-1": 0}, "capture_of_a_carrier": {"charge_before": 0, "captures": "electron", "zero_phonon_line_eV": 3.27, "relaxation_energy_eV": 0.72, "mean_phonon_energy_meV": 39, "huang_rhys_factor": 18.3, "classical_barrier_to_nonradiative_capture_eV": 2.27, "emission_peak_if_radiative_eV": 2.55, "emission_width_at_300_K_eV": 0.49}}, "ground_state": {"method": "r²SCAN", "program": "our DFT code", "energy_above_hull_meV_per_atom": 25, "magnetic_order": "none"}, "notes_on_the_results": {"notes": ["Aligned by the mean electrostatic potential, HSE06's valence-band top lies 0.75 eV below r²SCAN's, and its conduction-band bottom 0.34 eV above r²SCAN's, whose gap is 2.84 eV with the supercell's settings. Unless it is said below, a deep level stays put while those edges move, so its depth changes by that edge's shift.", "The formation energies and levels are from single points in our DFT code with r²SCAN, at the same k-point, on the structures that VASP relaxed: the perfect cell's and the defect's at charges of +1 and −1, and also as the trapped hole distorts it. The elements' energies are our DFT code's too, as the chemical potentials are. The structures, the spins, the orbitals that decide which states count and the relaxation that follows a capture are VASP's. So are r²SCAN's own gap and band edges above, and the energy by which the perfect crystal traps a carrier, which therefore compares only roughly with the energies here.", "At the level (0/−1) the hole is localised on a pair of O that were 5.26 Å apart. Its energy is taken from the orbital that it empties, in the distorted cell with that orbital filled, since r²SCAN would spread it out, and moves with the valence-band top from r²SCAN to HSE06. It isn't known whether the defect can turn positive, since no starting structure put a second hole into the first one's distortion.", "At a charge of −1, it has 6 O at 2.69 to 2.82 Å, where Ba had 6 O at 2.65 to 2.74 Å. At a charge of 0 the defect has the localised hole. It is shared by two O, which close from 5.26 to 5.03 Å and hold 50% and 30% of its orbital.", "These energies put the crystal 25 meV per atom above its competing phases of other formulas, which is within the functional's error, so it is taken as level with them, which narrows the chemical potentials' range or fixes them.", "At a charge of 0 the defect can capture an electron from the conduction-band bottom, which frees 3.27 eV. The atoms then move, by 2.1 amu^½ Å in mass-weighted distance, and give 0.72 eV to phonons, so the emission peaks at 2.55 eV. Of that relaxation, 0.41 eV is the correction for the cell's size, mostly for the ions' polarisation beyond it. The motion and its forces are only those within the cell. By the forces that set off that motion, the phonons' mean energy is 39 meV, and so the Huang–Rhys factor is 18. That makes the band 0.39 eV wide at half its height in the cold, and 0.49 eV at 300 K. The two states' parabolas cross 2.3 eV up, which is the classical barrier to capture without light. Any error in HSE06's gap passes into these energies. Stiff modes rule the phonons' mean energy, so the Huang–Rhys factor is a lower bound. In our tests in GaN, this method's emission peaks were 0.15 to 0.9 eV too low.", "By this method a hole also traps itself in the perfect crystal, by 0.24 eV, so no more than the rest of its depth binds it to the defect.", "O₂ is taken as no richer than at 1000 K and 1 bar, and all else is at 0 K. With the Fermi level less than 2.71 eV below the conduction-band bottom its energy is below zero, so it would form until it had pushed the Fermi level back.", "Only the nearest neighbours are listed, so longer bonds may be left out. HSE06 often makes so wide a gap too narrow, by a few tenths of an eV or, in the widest, by over 2 eV, so levels may lie further from one edge or both than is given, and one just inside the true gap may be missed. The edges' error also passes into the formation energies of charged states, and of those with a shallow or localised carrier.", "Another form of this crystal is 4 meV per atom lower, so this one may be unstable to a distortion that this supercell can't hold.", "With two or more holes, this defect may have a lower structure than the search found, since two O atoms can then bond, and not every pair was tried. So the values that this is likeliest to change aren't given, and the others are for the structures that were found."]}, "run_times": {"this_property": ["Our DFT code, r²SCAN single point (6 atoms, 72 k-points): 7 s on 4 vCPUs (AMD EPYC).", "Our DFT code, HSE06 single point with band energies (6 atoms, 72 k-points, bands at 1 k-point): 9 s on 16 vCPUs (AMD EPYC).", "Our DFT code, r²SCAN single point with band energies (6 atoms, 243 k-points, bands at 4 k-points): 8 s on 4 vCPUs (AMD EPYC).", "Our DFT code, r²SCAN DFPT Γ-point phonons, permittivity and Born charges with their ground state (6 atoms, 135 k-points, further k-points of its own for the field's response): 19 s on 16 vCPUs (AMD EPYC).", "pydefect, finite-size charge corrections, 14 runs: 2 to 4 s each on 4 vCPUs (AMD EPYC), summing to 42 s.", "Our DFT code, r²SCAN single point, 4 runs (54 atoms, 1 k-point): from 14 s (charged cell) to 20 s on 4 vCPUs (Intel Xeon), summing to 67 s.", "Our DFT code, r²SCAN single point with band energies (6 atoms, 243 k-points, bands at 19 k-points): 20 s on 4 vCPUs (Intel Xeon).", "Its runs, timed or not, include those on the perfect crystal, and any on an element, but not those behind its hull of competing phases."]}}